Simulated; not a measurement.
{"formula": "CsPbHoBr6", "space_group": "P312", "property": "effective masses", "method": {"name": "r²SCAN+rVV10 without spin–orbit coupling or phonons, as the bare bands' conductivity masses, averaged over each edge's carriers at 300 K", "program": "Our DFT code and BoltzTraP2 26.3.1"}, "notes": ["A carrier's mass is the harmonic mean over directions.", "The distance to the next band is the least at one k-point, among the states within 0.1 eV of the edge.", "Spin–orbit coupling on its heavy atoms can change the masses markedly.", "Real 4f levels, which are left out, can lie within the gap, and then take the place of a band edge.", "Coordinates of k are in the reciprocal axes of the conventional cell.", "The remaining notes are on the crystal's structure and ground state.", "Ho is calculated as trivalent, with its 4f electrons held in the core, so their moment and levels are left out. Its PAW file is pslibrary's, regenerated with an added f projector that was set by agreement with VASP.", "The gap in r²SCAN+rVV10 is usually too narrow, but the 4f levels that are left out, above all Pr's and Tb's, can really lie inside a wide gap, and make the real one narrower still.", "With spin–orbit coupling a gap in r²SCAN+rVV10 is usually too narrow, so it needn't be nearer the real one than the gap without.", "The ground state's values with spin–orbit coupling are our DFT code's without it, plus the changes that VASP finds in r²SCAN, since our DFT code can't add it with our PAW files that hold 4f electrons in the core."], "caution": "Some of these results are doubtful; see the notes after them.", "structure": {"cell": {"a": 7.616, "c": 7.384}, "sites": [["Cs", "1a", 0, 0, 0], ["Pb", "1d", "1/3", "2/3", 0.5], ["Ho", "1f", "2/3", "1/3", 0.5], ["Br", "6l", 0.3928, 0.0232, 0.7243]], "relaxed_in": "r²SCAN+rVV10", "starting_structure": "a calculated one from the Alexandria database"}, "values": {"electron_mass_mₑ": 1.6, "electron_masses_by_direction_mₑ": {"in the ab plane": 1.4, "along c": 2.2}, "electron_density_of_states_mass_mₑ": 2.1, "effective_density_of_conduction_states_at_300_K_per_cm3": 7.6e+19, "conduction_bottom_at": "near k = (0.33, 0.33, 0.27)", "distance_to_the_next_conduction_band_eV": 0.15, "hole_mass_mₑ": 5.4, "hole_masses_by_direction_mₑ": {"in the ab plane": 4.4, "along c": 10}, "hole_density_of_states_mass_mₑ": 5.7, "effective_density_of_valence_states_at_300_K_per_cm3": 3.4e+20, "valence_top_at": "near k = (0.33, 0.33, 0.27)", "distance_to_the_next_valence_band_eV": 0.55}, "ground_state": {"method": "r²SCAN+rVV10", "program": "our DFT code", "energy_above_hull_meV_per_atom": 46, "magnetic_order_without_4f_moments": "none"}, "notes_on_the_results": {"notes": ["The remaining notes are on the crystal's structure and ground state.", "The ground state's band edges weren't searched for again with spin–orbit coupling, so its gap with that may be too wide."], "on_the_method": {"known_error": "We have no test on bands as narrow as its holes', whose masses depend strongly on the functional, and whose real carriers often hop as small polarons."}}, "run_times": {"this_property": ["Our DFT code, r²SCAN+rVV10 single point with band energies, 2 runs (9 atoms, 3×3×3 k-mesh): 11 s (bands at 1 k-point) and 19 s (bands at 24 k-points) on 4 vCPUs (Intel Xeon).", "Our DFT code, r²SCAN+rVV10 single point with band energies, 4 runs (9 atoms, 3×3×3 k-mesh): from 7 s (bands at 112 k-points) to 49 s (bands at 320 k-points) on 16 vCPUs, summing to 93 s.", "BoltzTraP2, band interpolation and Boltzmann transport (9 atoms, 5 bands, 250 irreducible k-points): 7 s on 4 vCPUs (AMD EPYC).", "Together these used 27 vCPU-minutes."]}}